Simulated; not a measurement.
{"material": "amorphous C₄₆N₃₀Si₂₄ at 2.791 g/cm³", "nominal_atomic_percent": {"C": 46.0, "N": 30.0, "Si": 24.0}, "how_its_cells_were_made": "Learned potentials (NEPs) cooled 6 melts of about 100 atoms (starting temperature 4300 to 5000 K) at 9.4 to 38 K/ps, at the stated density. Of several coolings of each, the amorphous one of lowest energy was annealed by the learned potential PET-MAD. The amorphous ones were 5 from NEP89. VASP, in r²SCAN+rVV10 without spin, then relaxed each glass's atoms at 0 K. Springs hindered gas molecules from forming while it was hot. The density is an input. So fast a quench leaves far more dangling bonds than a real film has, and the composition may really crystallise or unmix.", "remarks": ["Some of these results are doubtful; see the notes after them."], "cells": 5, "density": {"method": "It's an input.", "g_per_cm3": 2.79}, "pressure": {"method": "The static pressure at that density, in r²SCAN+rVV10 by our DFT code.", "known_error": "It was within 1.5 GPa of VASP's in 19 films. It depends on the quench, and isn't a prediction of a deposited film's stress.", "gpa": 2.1}, "thermal_conductivity": {"method": "Calculated by the harmonic theory of Allen and Feldman, in r²SCAN+rVV10 without spin, by our plane-wave PAW DFT code. That relaxed each cell's atoms again at its volume, to 0.003 eV/Å, and found its force constants by perturbation theory, at 500 eV and the k-point (¼, ¼, ¼). They were interpolated to 4×4×4 wavevectors, with the long-ranged forces of the Born charges. Those forces are left out in cells 1, 2, 3 and 5, where the filled and empty levels at that k-point, which may be a defect's, lie within 0.5 eV, and the levels there are smeared by 0.05 eV. A mode's diffusivity sums its couplings to the others by the heat flux, and we gave that sum's delta function a Gaussian's standard deviation of 2.2 to 2.3 meV, which is four spacings of the lower half of the modes. The modes have Bose–Einstein statistics, and the structure is frozen at every temperature. Anharmonicity, the long free paths of sound waves, any electrons' heat and a film's interfaces are left out.", "known_error": "It failed its check, and can read far too low. For 17 films of silicon nitride, silicon and carbon at room temperature, it gave a median 0.7 of the measured value, and 0.4 to 1.0 for eight in ten. It told them apart no better than one constant does. Hydrogenated silicon came out at a third of the measured value, and a bulk diamond-like carbon at under a tenth. Three carbon films read 0.8 to 1.5 at room temperature, and 0.4 to 0.9 at 100 K.", "numerical_tests": "In tests on ten networks' cells, more k-points moved the value at 300 K by 1% or less, and the Born charges' forces by up to 3%. Twice the atoms raised silicon's by 11%. VASP's force constants, with our own sum, agreed within about 1% in one cell.", "cautions": ["Some of these results are doubtful; see the notes after them."], "at_300_k_w_per_m_k": 1.45, "its_standard_error_over_the_cells": 0.06, "by_cell_at_300_k_w_per_m_k": {"1": 1.33, "2": 1.34, "3": 1.49, "4": 1.45, "5": 1.64}, "thermal_diffusivity_at_300_k_mm2_per_s": 0.731, "by_temperature_w_per_m_k": {"100 K": 0.468, "150 K": 0.797, "200 K": 1.07, "250 K": 1.28, "300 K": 1.45, "400 K": 1.68, "500 K": 1.82, "600 K": 1.91}, "notes_on_the_results": {"cautions": ["In every cell, halving or doubling the Gaussian changes the value at 100 K by 18 to 21%."]}}, "minimum_thermal_conductivity": {"method": "Cahill and Pohl's formula, for comparison, with the speeds of sound from Voigt's averages of VASP's r²SCAN+rVV10 elastic constants. For those a learned potential proposed how the ions follow a strain.", "known_error": "For 17 films, the value at 300 K was a median 0.75 of the measured one, and 0.55 to 1.5 for eight in ten. It told them apart no better than one constant does.", "longitudinal_and_transverse_speeds_km_per_s": [10.8, 6.29], "at_300_k_w_per_m_k": 1.7, "at_high_temperature_w_per_m_k": 2.8}, "thermodynamics": {"method": "Our harmonic sums over the same r²SCAN+rVV10 modes of our DFT code, at constant volume.", "known_error": "They weren't checked against measurements. They leave out anharmonicity, expansion, the glass transition and the configurational entropy.", "heat_capacity_j_per_g_k": {"100 K": 0.142, "150 K": 0.292, "200 K": 0.444, "250 K": 0.586, "300 K": 0.711, "400 K": 0.913, "500 K": 1.06, "600 K": 1.16}, "vibrational_entropy_at_300_k_j_per_k_and_mole_of_atoms": 7.96, "zero_point_energy_mev_per_atom": 134.0}, "vibrations": {"method": "Our sums over the same harmonic r²SCAN+rVV10 modes and Allen–Feldman diffusivities of our DFT code, with the cells pooled. A participation ratio is 1 where all atoms share a mode's energy equally.", "known_error": "They weren't checked against measurements. In four cells of various glasses, VASP's wavenumbers agreed within about 5 cm⁻¹ (root mean square). So small a cell describes the lowest band poorly, and overstates a localised mode's participation ratio.", "columns": ["per cent of the modes", "their mean diffusivity in mm²/s", "per cent of the conductivity at 300 K", "their mean participation ratio at Γ", "per cent of the infrared intensity at Γ, by the Born charges of cell 4"], "by_wavenumber_per_cm": {"0 to 200": [5.0, 1.605, 22.6, 0.4, 0.2], "200 to 400": [19.3, 0.872, 41.1, 0.43, 2.2], "400 to 600": [18.9, 0.63, 22.4, 0.44, 11.7], "600 to 800": [17.3, 0.44, 9.8, 0.4, 11.6], "800 to 1000": [17.0, 0.247, 3.2, 0.25, 37.0], "1000 to 1200": [9.5, 0.175, 0.8, 0.16, 17.8], "1200 to 1400": [6.7, 0.092, 0.1, 0.13, 8.5], "1400 to 1600": [4.9, 0.063, 0.0, 0.1, 4.3], "1600 to 1800": [1.0, 0.034, 0.0, 0.06, 0.8], "1800 to 2000": [0.1, 0.001, 0.0, 0.02, 0.0], "2000 to 2200": [0.1, 0.007, 0.0, 0.02, 3.5], "2200 to 2400": [0.1, 0.008, 0.0, 0.02, 2.3]}}, "notes_on_the_results": {"remarks": ["1 of the 6 melts ended with crystallites or stacked layers, and is left out."]}, "run_times": ["r²SCAN+rVV10 relaxation, perturbation theory and Allen–Feldman sums in our DFT code, 4 runs (100 atoms): 402 to 471 s each on 16 vCPUs (AMD EPYC).", "r²SCAN+rVV10 relaxation, perturbation theory with a field and Allen–Feldman sums in our DFT code (100 atoms): 532 s on 16 vCPUs (AMD EPYC)."]}